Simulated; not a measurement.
{"formula": "LiTl2AgTe4", "space_group": "I-4", "property": "effective masses", "method": {"name": "r²SCAN+rVV10 without spin–orbit coupling or phonons, as the bare bands' conductivity masses, averaged over each edge's carriers at 300 K", "program": "The DFT code and BoltzTraP2 26.3.1", "known_error": "Without spin–orbit coupling, masses in compounds of Tl, Pb, Bi, Po or At can be far off, and in our tests on two lead chalcogenides were about four times the measured ones or more."}, "notes": ["A carrier's mass is the harmonic mean over directions.", "The distance to the next band is the least at one k-point, among the states within 0.1 eV of the edge.", "A density-of-states mass gives the effective density of states at 300 K, and can lie under the conductivity mass where a band isn't parabolic.", "Spin–orbit coupling on its heavy atoms can change the masses markedly.", "Spin–orbit coupling splits a degenerate valence top, and can make the holes' density-of-states mass lighter.", "The remaining notes are on the crystal's structure and ground state.", "The ground state's two gaps alone don't show whether spin–orbit coupling has inverted the bands.", "r²SCAN+rVV10 puts Cu's and Ag's filled d levels too high, so such a compound's gap is typically 0.6 to 1.1 eV too narrow, and can close.", "With spin–orbit coupling a gap in r²SCAN+rVV10 is usually too narrow, unless the bands are inverted, so it needn't be nearer the real one than the gap without."], "caution": "Some of these results are doubtful; see the notes after them.", "structure": {"cell": {"a": 6.487, "c": 12.952}, "sites": [["Li", "2a", 0, 0, 0], ["Tl", "2b", 0, 0, 0.5], ["Tl", "2c", 0, 0.5, 0.25], ["Ag", "2d", 0, 0.5, 0.75], ["Te", "8g", 0.2338, 0.2474, 0.8761]], "relaxed_in": "r²SCAN+rVV10", "starting_structure": "a calculated one from the Open Quantum Materials Database"}, "values": {"electron_mass_mₑ": 0.085, "electron_masses_by_direction_mₑ": {"in the ab plane": 0.081, "along c": 0.095}, "electron_density_of_states_mass_mₑ": 0.073, "effective_density_of_conduction_states_at_300_K_per_cm3": 5e+17, "conduction_bottom_at": "Γ", "distance_to_the_next_conduction_band_eV": 0.97, "hole_mass_mₑ": 0.6, "hole_masses_by_direction_mₑ": {"in the ab plane": 0.59, "along c": 0.63}, "hole_density_of_states_mass_mₑ": 1.7, "effective_density_of_valence_states_at_300_K_per_cm3": 5.8e+19, "valence_top_at": "Γ", "distance_to_the_next_valence_band_eV": 0.0}, "ground_state": {"method": "r²SCAN+rVV10", "program": "dft", "energy_above_hull_meV_per_atom": 71, "magnetic_order": "none"}, "notes_on_the_results": {"notes": ["Three bands meet at the valence top, to within 5 meV.", "Spin–orbit coupling may invert these bands, which would make these masses false."]}, "run_times": {"this_property": ["r²SCAN+rVV10 single point with band energies (8 atoms, 75 k-points, bands at 34 k-points): 28 s on 4 vCPUs (Intel Xeon).", "r²SCAN+rVV10 single point with band energies, 5 runs (8 atoms, 75 k-points): from 8 s (bands at 259 k-points) to 46 s (bands at 320 k-points) on 16 vCPUs, summing to 2.5 min.", "BoltzTraP2, band interpolation and Boltzmann transport (8 atoms, 5 bands, 697 irreducible k-points): 15 s on 4 vCPUs (Intel Xeon).", "Together these used 43 vCPU-minutes."]}}